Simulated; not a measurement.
{"formula": "Fe4Te3Se", "space_group": "C2", "property": "altermagnetism and spin splitting", "method": {"name": "r²SCAN+rVV10", "program": "dft", "known_error": "Its classing of a given order agreed with a second analysis for all 137 antiferromagnets in our tests, so it is as sure as the calculated order and structure."}, "notes": ["The values leave out spin–orbit coupling.", "The remaining notes are on the crystal's structure and ground state.", "In square sheets of Fe in tetrahedra, r²SCAN gives moments that are too large, and often a gap. Real crystals with such sheets are mostly metals, with smaller moments or, as in FeSe and LiFeAs, no magnetic order.", "r²SCAN+rVV10 can choose the wrong magnetic order, or give one to a crystal that really has none."], "values": {"is_altermagnet": false, "largest_spin_moment_within_a_sphere_μB": 3.05}, "structure": {"cell": {"a": 7.985, "b": 12.174, "c": 3.996, "beta": 93.63}, "sites": [["Fe", "2a", 0, 0, 0], ["Fe", "2a", 0, 0.4981, 0], ["Fe", "4c", 0.2477, 0.9988, 0.5029], ["Te", "2b", 0, 0.6351, 0.5], ["Te", "4c", 0.2494, 0.3612, 0.9953], ["Se", "2b", 0, 0.1149, 0.5]], "relaxed_in": "r²SCAN+rVV10", "starting_structure": "a calculated one from the Materials Project"}, "ground_state": {"method": "r²SCAN+rVV10", "program": "dft", "energy_above_hull_meV_per_atom": 6, "magnetic_order": "antiferromagnetic"}, "notes_on_the_results": {"notes": ["In the calculated order, spins are parallel out to 2.74 Å, and opposed in all of the Fe1–Fe3 pairs at 2.89 Å and in all of the Fe2–Fe3 pairs at 2.93 Å. An element's sites are numbered as they come in the structure. The real crystal's pattern can be another.", "It isn't an altermagnet, since a translation takes one spin's atoms to the other's, which makes the two spins' bands the same at every k-point. None of the orders that were searched is one.", "The remaining notes are on the crystal's structure and ground state.", "The crystal's relaxation began in space group Amm2 with 8 atoms in the primitive cell, and didn't keep that symmetry.", "The crystal lies 6 meV per atom above another structure of this formula, one from the Materials Project in space group Imm2."]}}